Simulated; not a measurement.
{"formula": "SrCuPuS4", "space_group": "P2_1/m", "property": "band gap", "method": {"name": "HSE06, without phonons or spin–orbit coupling", "program": "dft", "known_error": "In our tests HSE06 left no gap in two magnets that are measured to have one of about 1 eV or more."}, "notes": ["The calculation keeps the crystal's symmetry, so it could miss a gap that needs orbitals or charges to order, or atoms to pair.", "The remaining notes are on the crystal's structure and ground state.", "A partly filled 5f shell has several states in r²SCAN, and a calculation can end in one that is up to 0.1 eV per atom above the lowest, with another gap and another ranking of the magnetic orders.", "r²SCAN puts the filled 5f levels of plutonium too high and the empty ones too low, which can close a gap, and then makes its magnetic order unreliable.", "r²SCAN can give a metal moments that are too large, or that the real one lacks, and can choose the wrong order."], "caution": "The crystal's structure or ground state is in some doubt; see the notes after the results.", "values": {"band_gap_eV": 0.0}, "structure": {"cell": {"a": 6.725, "b": 5.574, "c": 8.357, "beta": 107.51}, "sites": [["Sr", "2e", 0.2305, 0.25, 0.4362], ["Cu", "2e", 0.7455, 0.25, 0.8136], ["Pu", "2e", 0.2345, 0.25, 0.935], ["S", "2e", 0.9231, 0.25, 0.0891], ["S", "2e", 0.9359, 0.25, 0.6338], ["S", "4f", 0.4838, 0.5173, 0.7688]], "relaxed_in": "r²SCAN", "starting_structure": "a calculated one from the Alexandria database"}, "ground_state": {"method": "r²SCAN", "program": "dft", "energy_above_hull_meV_per_atom": 40, "band_gap_eV": 0.0, "band_gap_with_spin_orbit_eV": 0.0, "magnetic_order": "ferromagnetic", "kind_of_order_is_decided_in_this_method": false}, "notes_on_the_results": {"notes": ["Neither spin has a gap at the Fermi level in HSE06.", "The remaining notes are on the crystal's structure and ground state.", "The ground state's moments on plutonium are the spins alone, without the orbital moments that spin–orbit coupling brings. The real moments on plutonium, and their order, may be quite different, or they may vanish.", "The magnetic order is undecided, since an order that lay near or below parallel spins in rougher runs has no final run on this structure.", "A distortion to a lower symmetry strains the crystal by up to 0.6% and shifts atoms by up to 0.07 Å, which is averaged out in the structure that is given."]}, "run_times": {"this_property": ["HSE06 single point with band energies, 3 runs (14 atoms, 54 k-points, bands at 13 k-points, spin-polarised): 22 to 93 min each on 16 vCPUs (Intel Xeon), summing to 2.4 h.", "PBEsol+U single point, 3 runs (14 atoms, 12 k-points, spin-polarised): 7 to 21 s each on 4 vCPUs (AMD EPYC), summing to 41 s.", "PBEsol+U search for the lowest filling of the orbitals (14 atoms, 12 k-points, spin-polarised, light settings): 50 s on 4 vCPUs (AMD EPYC).", "HSE06 single point with band energies, with its SCF unconverged, 2 runs (14 atoms, 54 k-points, bands at 13 k-points, spin-polarised): 1.7 to 16 min each on 16 vCPUs.", "Together these used 43 vCPU-hours."]}}